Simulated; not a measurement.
{"material": "amorphous SnO₂", "nominal_atomic_percent": {"O": 66.67, "Sn": 33.33}, "how_its_cells_were_made": "The learned potential PET-MAD-S 1.6 cooled 6 melts of about 99 atoms (starting temperature 3300 to 3500 K) at 72 to 77 K/ps, with its pressure corrected to DFT's, to 45% of their starting temperature, and then to 300 K in a few ps. VASP, in r²SCAN+rVV10 without spin, then relaxed each glass's atoms and volume at 0 K. Springs kept the hot anions from pairing. So fast a quench leaves more disorder than a real glass has, and the composition may really crystallise or unmix.", "cell": "Number 4 of 6. One cell's values scatter about the glass's.", "atoms_in_the_cell": {"O": 66, "Sn": 33}, "structure": {"method": "A learned potential's quench, last relaxed in r²SCAN+rVV10 by our DFT code.", "cubic_cell_side_angstrom": 10.786, "positions_angstrom": {"O": [[0.96, 0.14, 1.12], [5.59, 8.57, 3.82], [7.97, 3.39, 9.57], [10.77, 8.05, 1.38], [7.8, 4.74, 0.88], [6.28, 3.13, 5.61], [4.62, 2.17, 7.46], [5.35, 5.87, 5.87], [9.18, 1.08, 10.37], [3.19, 1.28, 9.67], [7.59, 0.0, 5.2], [9.54, 8.84, 3.75], [5.25, 4.6, 1.09], [2.24, 0.87, 6.88], [9.81, 6.42, 10.58], [10.38, 3.87, 0.85], [2.64, 7.99, 3.01], [2.56, 6.27, 6.01], [3.31, 3.38, 4.76], [1.17, 9.66, 4.18], [8.81, 5.27, 5.47], [5.32, 2.61, 3.17], [2.68, 4.37, 7.83], [4.72, 9.97, 8.3], [1.64, 9.76, 9.17], [2.07, 6.68, 0.43], [1.68, 4.65, 2.05], [4.78, 0.67, 5.0], [0.98, 7.19, 8.5], [7.89, 7.63, 5.08], [4.79, 7.08, 1.31], [3.65, 5.43, 3.35], [7.18, 9.61, 10.4], [0.83, 6.4, 3.79], [8.83, 6.83, 7.88], [6.12, 7.87, 7.38], [8.64, 2.7, 7.08], [0.79, 2.12, 9.93], [0.64, 4.25, 5.96], [7.08, 4.95, 7.85], [3.66, 9.3, 0.37], [7.81, 2.33, 1.5], [5.81, 1.24, 0.25], [10.28, 4.53, 8.59], [8.27, 2.8, 3.96], [9.4, 5.86, 2.6], [8.35, 9.38, 7.51], [6.68, 5.3, 3.38], [10.56, 9.87, 6.5], [3.29, 8.86, 6.07], [5.46, 3.53, 9.36], [9.16, 9.99, 1.38], [3.77, 7.08, 8.82], [6.98, 0.08, 2.72], [7.28, 6.88, 10.35], [10.66, 3.67, 3.64], [0.09, 7.31, 6.02], [10.33, 0.95, 8.13], [3.01, 2.12, 1.64], [7.08, 0.86, 7.89], [10.05, 1.39, 5.39], [2.78, 4.09, 10.61], [1.64, 1.42, 3.95], [7.59, 7.93, 2.0], [4.12, 10.77, 2.44], [9.91, 9.08, 9.63]], "Sn": [[1.1, 5.46, 7.5], [3.87, 0.53, 0.51], [3.55, 1.63, 3.61], [1.4, 2.95, 0.83], [3.48, 5.47, 1.29], [4.08, 0.32, 6.85], [7.68, 0.44, 0.81], [0.97, 0.39, 5.52], [1.76, 4.57, 4.2], [8.45, 5.48, 9.38], [10.18, 8.33, 7.74], [9.76, 2.62, 9.07], [4.22, 7.25, 6.92], [7.29, 6.38, 6.5], [0.26, 6.07, 1.35], [6.63, 9.6, 8.46], [2.46, 8.12, 9.82], [9.65, 6.83, 4.41], [4.28, 8.75, 2.36], [8.86, 0.42, 6.79], [6.67, 1.54, 4.23], [8.96, 3.83, 2.35], [6.6, 6.22, 1.59], [6.45, 3.23, 0.29], [6.57, 2.93, 7.65], [5.16, 4.45, 4.36], [0.11, 9.69, 2.45], [7.48, 9.15, 3.75], [1.92, 7.87, 4.86], [8.77, 8.21, 0.31], [0.17, 0.05, 9.98], [3.53, 3.08, 8.96], [9.62, 3.4, 5.4]]}}, "density": {"method": "The volume that VASP's r²SCAN+rVV10 gave after the learned potential's quench.", "known_error": "It was 4% from the measured density (root mean square) in 45 oxide glasses and dense films.", "g_per_cm3": 6.58}, "thermal_conductivity": {"method": "Calculated by the harmonic theory of Allen and Feldman, in r²SCAN+rVV10 without spin, by our plane-wave PAW DFT code. That relaxed the cell's atoms again at its volume, to 0.003 eV/Å, and found its force constants by perturbation theory, at 500 eV and Γ. They were interpolated to 4×4×4 wavevectors, with the long-ranged forces of the Born charges. A mode's diffusivity sums its couplings to the others by the heat flux, and we gave that sum's delta function a Gaussian's standard deviation of 1.1 meV, which is four spacings of the lower half of the modes. The modes have Bose–Einstein statistics, and the structure is frozen at every temperature. Anharmonicity, the long free paths of sound waves, any electrons' heat and a film's interfaces are left out.", "known_error": "It usually reads low, and it failed its check on films. For about 55 bulk oxide glasses at room temperature, it gave a median 0.8 of the measured value, and 0.65 to 1.1 for eight in ten. About a quarter of those were measured as diffusivities, which we multiplied by our own heat capacities. For 19 oxide and nitride films the median was 0.8 too, but that range was 0.5 to 1.6, and it predicted the changes between one laboratory's films no better than assuming none. In–Zn and In–Ga–Zn oxides read 0.45 to 0.75, and no oxide of Hf or Zr could be checked. Other temperatures are nearly unchecked, and the cold values can be much lower still, as Si₃N₄'s was at 100 K.", "at_300_k_w_per_m_k": 0.831, "along_x_y_and_z_at_300_k_w_per_m_k": [0.837, 0.91, 0.746], "by_temperature_w_per_m_k": {"100 K": 0.443, "150 K": 0.597, "200 K": 0.704, "250 K": 0.779, "300 K": 0.831, "400 K": 0.896, "500 K": 0.931, "600 K": 0.953}}, "dielectric_response": {"method": "Perturbation theory in r²SCAN+rVV10 by our DFT code, on a shifted 2×2×2 mesh, with the ions' part from the harmonic modes at Γ. One soft mode can dominate that part in a cell.", "known_error": "These weren't themselves checked against measurements. In 356 oxide cells both constants were a median 2% above those of a method in VASP, whose static constant erred by about 25% against measured oxides. That one was 1.6 to 1.8 times too high for five of nine films with much La or Zr, and only 0.4 to 0.6 of the four highest measured constants, those of Nb₂O₅, SrTa₂O₆, LaLuO₃ and a bismuth borate.", "electronic_dielectric_constant": 4.38, "static_dielectric_constant": 15.7, "mean_born_charges_e": {"O": -2.08, "Sn": 4.15}}, "run_times": ["r²SCAN+rVV10 relaxation, perturbation theory with a field and Allen–Feldman sums in our DFT code (99 atoms): 591 s on 16 vCPUs (AMD EPYC)."]}